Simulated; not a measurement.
{"material": "Pm-3m TiRu(100) on Pa-3 CuS₂(100)", "family": "joints between two conductors", "design": {"substrate": "CuS2", "film": "TiRu", "fit": 1}, "method": "One abrupt interface between two stoichiometric slabs in vacuum, at 0 K, with the film strained to the substrate. Indices are on the axes of each space group's standard setting. Each crystal was relaxed beforehand in r²SCAN+rVV10 in VASP. The learned potential PET-MAD ranked its faces and endings, and with D3 chose the arrangement, and but for magnetic metals and some other magnets set the film's thinning and inner displacements and each slab's far face, which DFT holds as they are. r²SCAN+rVV10 in our DFT code (PAW, 480 eV, dipole correction) relaxed up to 6 Å on each side of the interface, and the same atoms of each slab alone, for up to three pairs of endings. The values are those of the pair with the highest work of separation less the cost of its two cuts, which is the potential's less what the bare slabs gain in DFT.", "check_against_measurements": {"summary": "The works were compared with published values for 30 pairs. The 6 pairs of solid elements, whose values rest on estimated surface energies, were 0.27 J/m² off (root mean square), but the 24 of a metal on a carbide, nitride or boride, mostly measured as liquid drops and then raised by 28% (the median by which the solid metals' calculated surface energies exceed their liquids' measured surface tensions), were 1.3 J/m² too high on average, and their differences hardly beat predicting none (1.15 against 1.26 J/m²). The work functions of 41 faces, nearly all of elements, were 0.31 eV off, and 0.11 eV too low on average. Works between other compounds, and the distance, are unchecked. About a fifth of the library was added after this comparison: most of its magnets, ordered alloys and semimetals, every crystal of over 24 atoms, and those with Pr, Nd or a noble gas.", "properties": {"work of separation": {"bar": "missed, with an error in a change of 1.18 J/m², against a bar of 0.45 and 1.44 for predicting no change", "least_change_taken_as_resolved": "1.45 J/m²"}, "contact potential": {"bar": "missed, with an error in a change of 0.41 eV, against a bar of 0.30 and 0.82 for predicting no change", "least_change_taken_as_resolved": "0.45 eV"}}}, "warnings": ["Nothing tests how far the two crystals would react in time, or whether this interface could be grown. Other faces, endings or oxygen contents can give very different values."], "caution": "Some of these results are doubtful; see the notes after them.", "substrate": {"formula": "CuS2", "space_group": "Pa-3", "lattice_lengths_A": [5.761, 5.761, 5.761], "face": "(100)", "cells_in_the_ending": 1, "outer_planes_before_relaxing": "S₂, Cu₂ at 0.6 Å, S₂ at 1.2 Å, S₂ at 2.9 Å", "on_the_relaxed_bare_face": "each element's outermost atom lies at a depth of 0.0 Å for S and 0.7 Å for Cu", "bare_work_function_eV": 5.33}, "film": {"formula": "TiRu", "space_group": "Pm-3m", "lattice_lengths_A": [3.064, 3.064, 3.064], "face": "(100)", "cells_in_the_ending": 1, "outer_planes_before_relaxing": "Ti, Ru at 1.5 Å", "on_the_relaxed_bare_face": "each element's outermost atom lies at a depth of 0.0 Å for Ti and 1.3 Å for Ru", "note": "The lattice lengths are the unstrained crystal's, and the bare levels the strained film's.", "bare_work_function_eV": 3.86}, "fit": "13 cells of TiRu(100) on 4 of CuS₂(100), with [02-3] along [010], in 132.7 Å² and 200 atoms; the film is strained by +4.3% and +4.3% in the plane and −1.2% along its normal", "values": {"work_of_separation_J_per_m2": 4.8, "shortest_distance_across_A": 2.32, "contact_potential_eV": -1.47}, "standard_errors": {}, "definitions": {"work_of_separation_J_per_m2": "The energy to part the interface into two relaxed slabs, with the film still strained.", "shortest_distance_across_A": "The shortest distance between an atom of the substrate and one of the film.", "contact_potential_eV": "The film's work function less the substrate's, on the bare faces that join."}, "search": ["the learned potential PET-MAD, with D3's dispersion, relaxed 32 placings of 2 pairs of endings, and has a work of separation of 4.70 J/m² for this one", "CuS₂ ends, before relaxing and in one cell of its face, in S₂, Cu₂ at 0.6 Å, S₂ at 1.2 Å, S₂ at 2.9 Å", "TiRu ends, before relaxing and in one cell of its face, in Ti, Ru at 1.5 Å"], "other_endings": ["in the same DFT with TiRu ending in Ru, Ti at 1.5 Å, which ranks 1.69 J/m² behind: contact potential −1.32 eV and work of separation 3.11 J/m², with a bare work function of 4.00 eV for TiRu and Ru–S nearest across (its joined cell's furthest atom, of S, moved 2.23 Å; less sure, for a rearranged joined cell and the start of a reaction or of mixing)"], "bonding": "shortest distance across 2.32 Å (Ti–S, the film's atom first); contacts within 1.17 times their covalent radii and 0.7 Å of both atoms' shortest: Ti–S 34.7 per nm² at 2.32–2.91 Å, Ru–S 6.0 per nm² at 2.34–2.50 Å, Ti–Cu 3.0 per nm² at 2.86–2.96 Å", "structure": {"cell_A": [[11.521, 0.0, 0.0], [0.0, 11.521, 0.0], [0.0, 0.0, 35.84]], "symbols": "S S Cu Cu S S S S Cu Cu S S S S Cu Cu S S S S Cu Cu S S S S Cu Cu S S S S Cu Cu S S S S Cu Cu S S S S Cu Cu S S S S Cu Cu S S S S Cu Cu S S S S Cu Cu S S S S Cu Cu S S S S Cu Cu S S S S Cu Cu S S S S Cu Cu S S S S Cu Cu S S Ru Ti Ru Ti Ru Ti Ru Ti Ru Ti Ru Ti Ru Ti Ru Ti Ru Ti Ru Ti Ru Ti Ru Ti Ru Ti Ru Ti Ru Ti Ru Ti Ru Ti Ru Ti Ru Ti Ru Ti Ru Ti Ru Ti Ru Ti Ru Ti Ru Ti Ru Ti Ru Ti Ru Ti Ru Ti Ru Ti Ru Ti Ru Ti Ru Ti Ru Ti Ru Ti Ru Ti Ru Ti Ru Ti Ru Ti Ru Ti Ru Ti Ru Ti Ru Ti Ru Ti Ru Ti Ru Ti Ru Ti Ru Ti Ru Ti Ru Ti Ru Ti Ru Ti", "substrate_atoms": 96, "positions_from_the_learned_potential_A": [[3.49, 3.61, 6.87], [5.15, 0.73, 6.87], [11.41, 2.95, 7.66], [2.98, 0.07, 7.66], [2.28, 2.37, 7.94], [0.6, 5.25, 7.94], [3.48, 5.16, 9.84], [5.16, 2.27, 9.84], [0.02, 11.52, 10.35], [2.85, 2.88, 10.35], [2.29, 0.59, 10.97], [0.59, 3.47, 10.97], [3.39, 3.4, 12.68], [5.24, 0.56, 12.64], [0.06, 2.84, 13.15], [2.9, 11.43, 13.17], [2.24, 2.11, 13.78], [0.52, 5.1, 14.03], [3.07, 4.49, 15.72], [5.79, 2.41, 15.6], [11.46, 11.01, 16.02], [3.49, 2.24, 15.7], [3.05, 1.84, 17.99], [0.72, 4.03, 17.68], [3.49, 9.37, 6.87], [5.15, 6.49, 6.87], [11.41, 8.71, 7.66], [2.98, 5.83, 7.66], [2.28, 8.13, 7.94], [0.6, 11.01, 7.94], [3.48, 10.92, 9.84], [5.16, 8.03, 9.84], [0.02, 5.76, 10.35], [2.85, 8.64, 10.35], [2.29, 6.35, 10.97], [0.59, 9.23, 10.97], [3.49, 9.2, 12.86], [5.17, 6.32, 12.77], [0.02, 8.58, 13.15], [2.81, 5.74, 13.37], [2.18, 8.01, 13.96], [0.63, 10.79, 13.91], [3.76, 11.36, 15.7], [4.74, 7.79, 16.2], [11.04, 5.44, 15.99], [2.75, 8.82, 15.99], [2.47, 6.53, 17.76], [1.53, 10.25, 17.51], [9.25, 3.61, 6.87], [10.91, 0.73, 6.87], [5.65, 2.95, 7.66], [8.74, 0.07, 7.66], [8.04, 2.37, 7.94], [6.36, 5.25, 7.94], [9.24, 5.16, 9.84], [10.92, 2.27, 9.84], [5.79, 11.52, 10.35], [8.61, 2.88, 10.35], [8.05, 0.59, 10.97], [6.35, 3.47, 10.97], [9.3, 3.46, 12.78], [10.95, 0.54, 12.84], [5.66, 2.88, 13.21], [8.7, 11.46, 13.13], [8.22, 2.13, 13.9], [6.37, 5.08, 13.93], [9.07, 4.55, 16.52], [11.23, 1.69, 16.43], [6.18, 0.27, 15.7], [9.25, 2.45, 15.8], [7.77, 2.25, 17.9], [5.42, 4.47, 17.82], [9.25, 9.37, 6.87], [10.91, 6.49, 6.87], [5.65, 8.71, 7.66], [8.74, 5.83, 7.66], [8.04, 8.13, 7.94], [6.36, 11.01, 7.94], [9.24, 10.92, 9.84], [10.92, 8.03, 9.84], [5.79, 5.76, 10.35], [8.61, 8.64, 10.35], [8.05, 6.35, 10.97], [6.35, 9.23, 10.97], [9.26, 9.18, 12.96], [10.89, 6.34, 12.85], [5.72, 8.59, 13.25], [8.57, 5.78, 13.21], [8.02, 7.95, 14.11], [6.49, 10.86, 13.68], [9.37, 10.4, 16.72], [10.78, 7.48, 17.0], [4.94, 5.69, 15.58], [8.64, 8.26, 16.23], [7.27, 7.09, 17.76], [6.18, 10.07, 16.94], [8.8, 9.66, 28.97], [9.25, 7.44, 27.81], [8.8, 9.66, 26.16], [9.24, 7.45, 24.73], [8.81, 9.67, 23.2], [9.23, 7.42, 21.8], [8.81, 9.63, 20.26], [9.31, 7.5, 18.85], [1.71, 10.54, 28.97], [2.16, 8.33, 27.81], [1.71, 10.55, 26.16], [2.15, 8.33, 24.73], [1.72, 10.57, 23.14], [2.17, 8.34, 21.8], [1.67, 10.61, 20.13], [2.17, 8.5, 18.93], [10.57, 0.79, 28.97], [11.02, 10.1, 27.81], [10.57, 0.8, 26.16], [11.01, 10.11, 24.73], [10.58, 0.81, 23.14], [11.03, 10.15, 21.71], [10.49, 0.74, 20.09], [10.84, 9.9, 18.58], [6.14, 11.43, 28.97], [6.59, 9.22, 27.81], [6.14, 11.43, 26.16], [6.58, 9.22, 24.73], [6.13, 11.44, 23.14], [6.55, 9.23, 21.78], [6.13, 11.43, 20.12], [6.64, 9.23, 18.93], [3.48, 1.68, 28.97], [3.93, 10.99, 27.81], [3.48, 1.68, 26.16], [3.92, 10.99, 24.73], [3.49, 1.69, 23.15], [3.92, 11.04, 21.61], [3.5, 1.63, 20.18], [4.07, 10.96, 18.19], [0.83, 3.45, 28.97], [1.27, 1.24, 27.81], [0.82, 3.46, 26.16], [1.26, 1.24, 24.73], [0.84, 3.44, 23.12], [1.27, 1.29, 21.62], [0.73, 3.49, 20.09], [0.81, 1.03, 18.41], [9.69, 5.23, 28.97], [10.13, 3.01, 27.81], [9.69, 5.23, 26.16], [10.13, 3.02, 24.73], [9.7, 5.22, 23.16], [10.13, 3.01, 21.61], [9.69, 5.3, 20.16], [10.1, 3.04, 18.32], [7.92, 2.57, 28.97], [8.36, 0.35, 27.81], [7.91, 2.57, 26.16], [8.35, 0.36, 24.73], [7.91, 2.57, 23.17], [8.33, 0.39, 21.69], [7.98, 2.58, 20.21], [8.39, 0.09, 18.61], [5.26, 4.34, 28.97], [5.7, 2.13, 27.81], [5.25, 4.34, 26.16], [5.7, 2.13, 24.73], [5.24, 4.33, 23.15], [5.68, 2.16, 21.56], [5.27, 4.4, 20.15], [5.33, 1.96, 17.76], [2.6, 6.11, 28.97], [3.04, 3.9, 27.81], [2.6, 6.11, 26.16], [3.04, 3.9, 24.73], [2.6, 6.1, 23.15], [3.05, 3.87, 21.57], [2.61, 6.17, 20.17], [3.04, 4.28, 18.11], [11.46, 7.88, 28.97], [0.38, 5.67, 27.81], [11.46, 7.89, 26.16], [0.38, 5.67, 24.73], [11.46, 7.89, 23.2], [0.41, 5.61, 21.7], [11.51, 7.97, 20.3], [0.23, 6.03, 18.72], [7.03, 7.0, 28.97], [7.47, 4.79, 27.81], [7.03, 7.0, 26.16], [7.47, 4.79, 24.73], [7.01, 6.99, 23.17], [7.45, 4.74, 21.66], [7.03, 6.97, 20.23], [7.75, 4.77, 18.5], [4.37, 8.77, 28.97], [4.81, 6.56, 27.81], [4.37, 8.77, 26.16], [4.81, 6.56, 24.73], [4.37, 8.78, 23.16], [4.82, 6.51, 21.65], [4.35, 8.81, 20.15], [4.83, 6.84, 18.4]], "relaxed_positions_A": [[3.49, 3.61, 6.87], [5.15, 0.73, 6.87], [11.41, 2.95, 7.66], [2.98, 0.07, 7.66], [2.28, 2.37, 7.94], [0.6, 5.25, 7.94], [3.48, 5.16, 9.84], [5.16, 2.27, 9.84], [0.02, 11.52, 10.35], [2.85, 2.88, 10.35], [2.29, 0.59, 10.97], [0.59, 3.47, 10.97], [3.38, 3.42, 12.6], [5.25, 0.54, 12.65], [-0.01, 2.88, 13.18], [2.84, 11.46, 13.2], [2.18, 2.16, 13.72], [0.52, 5.13, 13.99], [3.26, 4.64, 15.69], [5.87, 2.42, 15.76], [11.3, 11.02, 15.98], [3.77, 2.51, 15.24], [3.25, 1.86, 17.84], [0.8, 3.86, 17.86], [3.49, 9.37, 6.87], [5.15, 6.49, 6.87], [11.41, 8.71, 7.66], [2.98, 5.83, 7.66], [2.28, 8.13, 7.94], [0.6, 11.01, 7.94], [3.48, 10.92, 9.84], [5.16, 8.03, 9.84], [0.02, 5.76, 10.35], [2.85, 8.64, 10.35], [2.29, 6.35, 10.97], [0.59, 9.23, 10.97], [3.44, 9.16, 12.74], [5.19, 6.34, 12.75], [0.01, 8.59, 13.17], [2.83, 5.7, 13.31], [2.21, 7.93, 13.92], [0.57, 10.75, 13.93], [3.47, 11.06, 15.73], [5.12, 8.05, 16.46], [10.85, 5.87, 15.69], [3.32, 8.88, 15.56], [2.49, 6.53, 17.8], [1.38, 10.51, 17.73], [9.25, 3.61, 6.87], [10.91, 0.73, 6.87], [5.65, 2.95, 7.66], [8.74, 0.07, 7.66], [8.04, 2.37, 7.94], [6.36, 5.25, 7.94], [9.24, 5.16, 9.84], [10.92, 2.27, 9.84], [5.79, 11.52, 10.35], [8.61, 2.88, 10.35], [8.05, 0.59, 10.97], [6.35, 3.47, 10.97], [9.28, 3.44, 12.68], [10.91, 0.51, 12.82], [5.77, 2.89, 13.2], [8.65, 11.46, 13.17], [8.18, 2.16, 13.86], [6.38, 5.14, 13.94], [9.2, 4.64, 16.52], [11.27, 1.68, 16.36], [5.54, 0.28, 15.56], [9.43, 2.62, 15.61], [7.96, 2.35, 17.9], [5.46, 4.52, 17.89], [9.25, 9.37, 6.87], [10.91, 6.49, 6.87], [5.65, 8.71, 7.66], [8.74, 5.83, 7.66], [8.04, 8.13, 7.94], [6.36, 11.01, 7.94], [9.24, 10.92, 9.84], [10.92, 8.03, 9.84], [5.79, 5.76, 10.35], [8.61, 8.64, 10.35], [8.05, 6.35, 10.97], [6.35, 9.23, 10.97], [9.25, 9.2, 12.99], [10.87, 6.34, 12.76], [5.82, 8.61, 13.17], [8.58, 5.77, 13.19], [8.04, 7.96, 14.12], [6.45, 10.83, 13.79], [9.26, 10.5, 16.74], [10.88, 7.63, 17.08], [5.1, 5.93, 15.67], [8.68, 8.33, 16.26], [7.42, 7.02, 17.74], [6.09, 11.26, 17.78], [8.76, 9.71, 28.94], [9.2, 7.5, 27.78], [8.76, 9.72, 26.13], [9.2, 7.5, 24.7], [8.75, 9.72, 23.16], [9.17, 7.48, 21.8], [8.74, 9.67, 20.23], [9.35, 7.51, 18.92], [1.67, 10.6, 28.94], [2.11, 8.39, 27.78], [1.67, 10.6, 26.13], [2.11, 8.39, 24.7], [1.67, 10.62, 23.13], [2.15, 8.42, 21.78], [1.59, 10.65, 20.19], [2.1, 8.55, 18.87], [10.53, 0.85, 28.94], [10.97, 10.16, 27.78], [10.53, 0.85, 26.13], [10.97, 10.16, 24.7], [10.53, 0.86, 23.13], [10.97, 10.22, 21.73], [10.48, 0.8, 20.12], [10.75, 10.08, 18.63], [6.1, 11.48, 28.94], [6.54, 9.27, 27.78], [6.1, 11.49, 26.13], [6.54, 9.27, 24.7], [6.09, 11.49, 23.14], [6.5, 9.29, 21.67], [6.08, 11.44, 20.19], [6.34, 9.06, 18.53], [3.44, 1.74, 28.94], [3.88, 11.04, 27.78], [3.44, 1.74, 26.13], [3.88, 11.05, 24.7], [3.43, 1.74, 23.13], [3.86, 11.11, 21.6], [3.4, 1.77, 20.18], [3.71, 11.06, 18.2], [0.78, 3.51, 28.94], [1.23, 1.3, 27.78], [0.78, 3.51, 26.13], [1.22, 1.3, 24.7], [0.78, 3.51, 23.15], [1.23, 1.35, 21.62], [0.76, 3.58, 20.21], [0.91, 1.3, 18.41], [9.64, 5.28, 28.94], [10.09, 3.07, 27.78], [9.64, 5.28, 26.13], [10.08, 3.07, 24.7], [9.64, 5.27, 23.15], [10.09, 3.05, 21.63], [9.7, 5.33, 20.19], [10.14, 3.09, 18.34], [7.87, 2.62, 28.94], [8.32, 0.41, 27.78], [7.87, 2.63, 26.13], [8.31, 0.41, 24.7], [7.87, 2.62, 23.15], [8.27, 0.43, 21.7], [7.9, 2.57, 20.23], [8.35, 0.13, 18.67], [5.21, 4.39, 28.94], [5.66, 2.18, 27.78], [5.21, 4.4, 26.13], [5.65, 2.18, 24.7], [5.21, 4.4, 23.15], [5.63, 2.18, 21.59], [5.25, 4.42, 20.22], [5.61, 2.16, 18.25], [2.55, 6.17, 28.94], [3.0, 3.95, 27.78], [2.55, 6.17, 26.13], [2.99, 3.96, 24.7], [2.56, 6.17, 23.15], [3.02, 3.95, 21.6], [2.54, 6.25, 20.22], [3.12, 4.26, 18.24], [11.42, 7.94, 28.94], [0.34, 5.73, 27.78], [11.42, 7.94, 26.13], [0.34, 5.73, 24.7], [11.42, 7.95, 23.17], [0.37, 5.69, 21.74], [11.46, 7.99, 20.29], [0.28, 5.98, 18.71], [6.99, 7.05, 28.94], [7.43, 4.84, 27.78], [6.98, 7.06, 26.13], [7.43, 4.84, 24.7], [6.98, 7.05, 23.15], [7.42, 4.8, 21.65], [7.02, 7.06, 20.2], [7.8, 4.76, 18.47], [4.33, 8.83, 28.94], [4.77, 6.61, 27.78], [4.33, 8.83, 26.13], [4.77, 6.62, 24.7], [4.33, 8.84, 23.14], [4.79, 6.59, 21.66], [4.3, 8.86, 20.14], [4.79, 6.78, 18.49]], "largest_force_eV_per_A": 0.071}, "notes_on_the_results": {"warnings": ["The joined cell has rearranged, moving an atom of S in CuS₂ by 2.3 Å, and another search could end elsewhere.", "The crystals have begun to react or mix, and the values include that. These atoms have lost at least half of their shortest bonds to their own crystal, and are bonded to the other: 13 S of CuS₂ (from S to Ti) and 3 S of CuS₂ (from S to Ru)."]}, "run_times": ["structure search with the learned potential PET-MAD and D3 (200 atoms): 812 s on 16 vCPUs (AMD EPYC).", "r²SCAN+rVV10 relaxation of a slab in our DFT code, 5 runs (96 to 200 atoms): 42 to 3,797 s each on 16 vCPUs (AMD EPYC).", "r²SCAN+rVV10 single point of a slab in our DFT code, 2 runs (200 atoms): 401 to 842 s each on 60 vCPUs (AMD EPYC).", "r²SCAN+rVV10 single point of a slab in our DFT code, 3 runs (96 to 104 atoms): 65 to 649 s each on 16 vCPUs (AMD EPYC, Intel Xeon)."]}